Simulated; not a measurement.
{"property": "XPS core-level shifts at a defect", "host": "monoclinic HfO₂", "formula": "HfO2", "space_group": "P2_1/c", "defect": "Nb on a site of Hf", "symbol": "Nb_Hf(+1)", "charge": 1, "series": ["Core-level shifts of the host's atoms around a guest on a site of Hf in monoclinic HfO₂"], "method": "Every value is calculated by DFT, and not measured, in the plane-wave PAW program VASP 6.6.1. The cell has 144 sites, on a lattice from r²SCAN in our DFT code, with one mean-value k-point, a cutoff of 410 eV and the PAW files Hf_sv_GW, Nb_sv and O. The start is the lowest state of this charge in an earlier search of many sites, shapes and spins, in r²SCAN and HSE06. Its relaxation is in the meta-GGA r²SCAN, as a closed shell. That state's bonds, charges and core levels are used to choose at most three atoms, within 5.5 Å of the defect. On that structure, r²SCAN, the screened hybrid HSE06 and the GGA PBEsol give each one's binding energy as the difference of two total energies (ΔSCF), without and with a whole core hole. Its electron leaves the cell, the valence electrons relax, and the atoms and the other core electrons are held. The hole has no spin, and there is no spin–orbit coupling. Such an energy holds a constant of the PAW file, so only its shift is given, from a reference in the same supercell. Our own code aligns each cell with the perfect one by its far atoms' core levels, and takes out the potential of a charged defect's images, as Kumagai and Oba's point charges (Phys. Rev. B 89, 195205) in the crystal's calculated static permittivity. Bader charges are from critic2, with the smooth valence density summed in the whole density's basins, so they can differ from all-electron ones. The warm-ups start from neutral atoms' density, which in a charged cell draws a harmless warning from VASP's mixer (BRMIX).", "definitions": "A positive shift is to a higher binding energy. It's that between two peaks of one sample, with one Fermi level, in the limit of few defects. A defect that moves the Fermi level also moves all the peaks together, which isn't counted. A charged defect's own potential is counted, with no screening by free carriers or by a nearby defect of the other sign. The initial-state part is from the Kohn–Sham core level in the ground state, and the screening part is the rest, which is negative where the electrons screen the hole better than at the reference. The final state is the one that an SCF with a closed shell reached, and there are no satellites, widths or intensities. Few atoms lie beside a dilute defect, so a shift doesn't show that its peak could be seen. A small v is a vacancy.", "lab_check": "This method missed its lab check, whose mark was a mean miss of 25%. On 36 shifts of a host's atom with one or two known bonds changed, r²SCAN's mean miss was 0.63 eV, or 56% of the measured shifts' mean size (59% in HSE06 and 52% in PBEsol). Of the 34 that were measured at 0.3 eV or more, it gave 33 the right sign and 1 almost no shift, but it gave the smaller shift of Si–H in silicon the wrong sign. All are lines of O, C, Si, Ge or As, so no metal's line was checked, and none was measured at a lone defect in a bulk crystal. They are of the same bond at a surface, at an interface or in a film, where its strain, screening and charge differ. Our shift was too large in 13 of the 14 where our defect was charged (mostly O–H), and too small in 15 of the 22 where it was neutral. On 6 shifts between two forms of a guest, mostly in heavily doped or implanted samples, r²SCAN's mean miss was 2.55 eV (89%), with every sign right. Most of that miss is from two shifts in SiO₂ between forms of opposite charge, which it made about 2.5 times too large.", "known_error": "In our tests in r²SCAN, a cell about twice as large moved 35 shifts at 16 charged defects by a mean 0.02 eV (1.5% of their mean size) and at most 0.08, and 12 shifts at 6 neutral ones by a mean 0.04 eV (6%) and at most 0.15, at a deep defect in silicon. A cutoff of 600 eV with harder PAW files for the light elements moved 20 shifts by a mean 0.01 eV (0.7%). Like atoms' core levels in the perfect cells differ by up to 0.04 eV, and mostly by under 0.01, so a shift of under 0.1 eV means little. Searching 61 defects again, with three times the random moves, found a lower state at 7 of their 183 stable charges (4%).", "notes": ["Nb's own line isn't given, as this defect is the reference for Nb's other forms in this crystal.", "In our tests on a few gas molecules, this PAW file for Hf, with its frozen core, made Hf 4f shifts from the HfO₂ molecule's line about 0.3 eV (19%) larger than all-electron ΔSCF's in PySCF."], "lines": [{"line": "O 1s", "atom": "O2", "which": "the O whose bonds the defect changes most, or one of several such, which is on or near a site of its own, 1.9 Å from the nearest part of the defect", "neighbours_in_r²SCAN": "1 Nb at 1.93 Å and 2 Hf at 2.13 to 2.21 Å", "Bader_charge_in_r²SCAN_e": -1.22, "against": "the line of O on the same kind of site in the perfect crystal", "shift_eV": {"r²SCAN": 0.66, "HSE06": 0.7, "PBEsol": 0.62}, "shift_from_the_mean_line_of_all_its_sites_eV": {"r²SCAN": 0.41, "HSE06": 0.44, "PBEsol": 0.38}, "agreement_between_methods": "The three methods agree on the sign. They span 0.08 eV, or 12% of their mean size.", "parts_in_r²SCAN_eV": {"initial_state": 0.94, "screening": -0.28}, "alignment_and_images_included_in_r²SCAN_eV": 0.19, "reference_sites_in_r²SCAN": [{"share": 0.5, "neighbours": "4 Hf at 2.14 to 2.25 Å", "Bader_charge_e": -1.35, "shift_from_the_mean_eV": 0.24}, {"is_this_atom's": true, "share": 0.5, "neighbours": "3 Hf at 2.04 to 2.14 Å", "Bader_charge_e": -1.29, "shift_from_the_mean_eV": -0.24}]}, {"line": "Hf 4f", "atom": "Hf17", "which": "of the Hf at and around the defect, the one with the largest initial-state shift, which is on or near a site of its own, 3.9 Å from the nearest part of the defect", "neighbours_in_r²SCAN": "7 O at 2.04 to 2.22 Å", "Bader_charge_in_r²SCAN_e": 2.66, "against": "the line of Hf in the perfect crystal", "shift_eV": {"r²SCAN": 0.29, "HSE06": 0.3, "PBEsol": 0.28}, "agreement_between_methods": "The three methods agree on the sign. They span 0.02 eV, or 7% of their mean size.", "parts_in_r²SCAN_eV": {"initial_state": 0.31, "screening": -0.02}, "alignment_and_images_included_in_r²SCAN_eV": 0.18, "reference_sites_in_r²SCAN": [{"neighbours": "7 O at 2.04 to 2.25 Å", "Bader_charge_e": 2.65}]}], "structure_in_r²SCAN": {"shape": "One Nb lies on a 7-fold site of Hf, with 7 O at 1.93 to 2.24 Å.", "largest_force_eV_per_Å": 0.02, "triplet_above_the_closed_shell_at_this_structure_and_k_point_eV": 3.75, "nearest_and_most_shifted_atoms": {"columns": "atom, x, y and z (Å from the defect's middle), Bader charge (e), and initial-state shift (eV; Hf 4f and O 1s) from its own site in the perfect crystal, or for one of the defect's own atoms from its reference", "rows": ["Nb1 0.000 0.000 0.000 +2.83 –", "O2 -1.129 1.411 0.667 -1.22 +0.94", "O3 -1.608 -1.084 -0.270 -1.23 +0.73", "O4 0.634 -1.436 1.331 -1.30 +0.55", "O5 -0.697 0.607 -1.857 -1.25 +0.54", "O6 1.533 1.054 -0.938 -1.31 +0.54", "O7 1.128 1.002 1.599 -1.32 +0.45", "O8 1.076 -1.550 -1.214 -1.33 +0.24", "Hf9 -2.442 -0.454 -2.201 +2.65 +0.27", "Hf10 -0.397 2.143 2.619 +2.65 +0.26", "Hf11 0.455 2.145 -2.630 +2.66 +0.24", "Hf12 2.251 2.575 0.425 +2.65 +0.18", "Hf13 2.235 -2.612 0.401 +2.65 +0.17", "Hf14 2.674 -0.469 -2.198 +2.65 +0.16", "Hf15 1.812 -0.454 3.033 +2.65 +0.19", "O16 3.419 -1.122 -0.315 -1.29 +0.16", "Hf17 -2.875 -2.627 0.438 +2.66 +0.31", "O18 -3.949 -1.575 -1.197 -1.35 +0.29"]}, "primitive_cell_Å": ["5.1136 0.0000 -0.0068", "0.0000 5.1816 0.0000", "-0.8647 0.0000 5.2237"], "supercell_matrix": [[-1, 2, -1], [1, 2, 1], [2, -1, -1]], "nearest_image_Å": 12.4}, "run_times": ["r²SCAN relaxation in VASP, with core levels and a triplet's single point (144 atoms): 909 s on 16 vCPUs (AMD EPYC).", "r²SCAN relaxation of the perfect cell in VASP, with core levels and Bader charges (144 atoms): 341 s on 16 vCPUs (AMD EPYC).", "r²SCAN single point in VASP, and its Bader charges in critic2, 2 runs (144 atoms): 223 to 274 s each on 16 vCPUs (AMD EPYC, Intel Xeon).", "r²SCAN single points without a core hole and with each, in VASP, from a semilocal warm-up, 3 runs (144 atoms): 580 to 891 s each on 16 vCPUs (AMD EPYC).", "HSE06 single point without a core hole, in VASP, from a semilocal warm-up, 2 runs (144 atoms): 1,096 to 1,443 s each on 16 vCPUs (AMD EPYC, Intel Xeon).", "HSE06 single point with a core hole, in VASP, from a semilocal warm-up, 5 runs (144 atoms): 1,254 to 2,094 s each on 16 vCPUs (AMD EPYC, Intel Xeon).", "PBEsol single points without a core hole and with each, in VASP, from a semilocal warm-up, 3 runs (144 atoms): 370 to 754 s each on 16 vCPUs (AMD EPYC).", "PBEsol single point without a core hole, in VASP, from a semilocal warm-up (144 atoms): 222 s on 16 vCPUs (AMD EPYC)."]}